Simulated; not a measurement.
{"formula": "La3CuGeSe7", "space_group": "P6_3", "property": "point defect", "of": {"defect": "Ge vacancy"}, "method": {"name": "HSE06 supercell at one k-point, with the atoms held where r²SCAN+rVV10 left them after a search in PBEsol, and corrected for its size", "program": "VASP 6.6.1, with our DFT code for the band gap and the permittivities, and pydefect 0.10.1 for the correction"}, "notes": ["Charges from +2 to −4 were calculated, in a supercell of 48 atoms whose images lie 10.7 Å apart. There, at one mean-value k-point, away from Γ, VASP relaxed 52 defect structures with PBEsol, and then, with r²SCAN+rVV10, the best at each charge that the defect held. A relaxation stops, often at its first step in the second functional, once it is predicted to gain under 4 meV more in the first or 8 meV in the second, and that gain is counted. One that runs out of steps may have up to 50 meV left. The size correction (after Kumagai and Oba) uses a static permittivity of 15.0 to 16.9 by axis.", "The remaining notes are on the crystal's structure and ground state.", "r²SCAN+rVV10 puts Cu's and Ag's filled d levels too high, so such a compound's gap is typically 0.6 to 1.1 eV too narrow, and can close."], "caution": "Some of these results are doubtful; see the notes after them.", "structure": {"cell": {"a": 10.718, "c": 6.154}, "sites": [["La", "6c", 0.1306, 0.3562, 0], ["Cu", "2a", 0, 0, 0.0274], ["Ge", "2b", "1/3", "2/3", 0.4147], ["Se", "2b", "1/3", "2/3", 0.7924], ["Se", "6c", 0.0926, 0.2524, 0.5165], ["Se", "6c", 0.1006, 0.5797, 0.2644]], "relaxed_in": "r²SCAN+rVV10", "starting_structure": "a measured one from the Crystallography Open Database"}, "values": {"host_band_gap_eV": 2.15, "stable_charges": [2, 1, 0, -2, -4], "transition_levels": [{"charges": "+2/+1", "above_valence_band_eV": 0.74, "below_conduction_band_eV": 1.41}, {"charges": "+1/0", "above_valence_band_eV": 0.77, "below_conduction_band_eV": 1.38}, {"charges": "0/-2", "above_valence_band_eV": 1.12, "below_conduction_band_eV": 1.03}, {"charges": "-2/-4", "above_valence_band_eV": 1.63, "below_conduction_band_eV": 0.51}]}, "ground_state": {"method": "r²SCAN+rVV10", "program": "our DFT code", "energy_above_hull_meV_per_atom": 0, "magnetic_order": "none"}, "notes_on_the_results": {"notes": ["VASP then ran HSE06 on eight of the defect's structures and on the perfect cell, with the atoms held. Those are the states that were stable in r²SCAN or might become so, and the hybrid hasn't tested any other charge. The valence-band top is the perfect cell's highest level, moved by r²SCAN's step from its k-point to the true top, and the gap of 2.1 eV is HSE06's by our DFT code.", "A hybrid can put a charge's structures and spins in another order than r²SCAN+rVV10 does, and tends to favour bonds between anions. So any other one that r²SCAN+rVV10 had relaxed was to be repeated too, if by r²SCAN+rVV10's differences of energy it would come within 0.2 eV of being stable in HSE06, or within 0.8 eV where it has more such bonds than r²SCAN+rVV10's choice. That added two runs, at a charge of 0 and −1. For the charge of 0, a state with one fewer such bond lies 0.18 eV below the first one that HSE06 ran, and takes its place. r²SCAN+rVV10 had put it about as low as its own choice.", "As the Fermi level rises through the gap, the defect's charge goes from +2 to +1, then 0, then −2, then −4. (+2/+1) lies 0.74 eV above the valence-band top and 1.41 eV below the conduction-band bottom. (+1/0) lies 0.77 eV above the valence-band top and 1.38 eV below the conduction-band bottom. (0/−2) lies 1.12 eV above the valence-band top and 1.03 eV below the conduction-band bottom. It takes more than one electron at once (negative U), and there the charge −1 lies 0.18 eV higher. (−2/−4) lies 1.63 eV above the valence-band top and 0.51 eV below the conduction-band bottom. It takes more than one electron at once (negative U), and there the charge −3 lies 0.26 eV higher.", "At a charge of −4, its 4 nearest Se (at first 2.32 to 2.37 Å away) move about 0.1 Å outwards. At a charge of −2, one Se atom nearby moves 1.1 Å, and then has 1 Se at 2.41 Å. At a charge of 0, one Se atom nearby moves 1.7 Å towards the site, and then has 2 Se at 2.39 Å. At a charge of +1, with one unpaired electron and 79% of the atoms' spin on four Se, one Se atom nearby moves 2.4 Å, into the empty site, and then has 3 Se at 2.43 to 2.54 Å. At a charge of +2, one Se atom nearby moves 2.3 Å, into the empty site, and then has 2 Se at 2.37 Å, and 5 atoms have between them formed 3 Se–Se bonds of 2.37 to 2.43 Å.", "At a charge of −2 or above, the vacancy's holes can bond the anions around it in many ways. So further starting structures brought those anions together, or moved one towards the empty site. The most promising new structures, if any, were also relaxed in r²SCAN+rVV10, and count where it finds them clearly lower. A still lower one isn't ruled out. Much of the conduction-band bottom lies on La, whose 4f levels r²SCAN+rVV10 misplaces, so the defect's levels are less sure than usual.", "At a charge of +1 it has in effect become Se on Ge's site beside a vacancy of Se. No barrier to that change was calculated, so a plain vacancy may persist, with other levels. Only the nearest neighbours are listed, so longer bonds may be left out.", "The charge +1 is stable by only 0.02 eV, which is within this method's error, so it may not be stable at all."], "on_the_method": {"known_error": "This sort of defect wasn't checked systematically, but donors' levels deeper than 0.1 eV were 0.3 eV from measured ones on average, and anion vacancies' 0.5 eV."}}, "run_times": {"this_property": ["Our DFT code, r²SCAN single point (24 atoms, 36 k-points): 44 s on 4 vCPUs (AMD EPYC).", "Our DFT code, r²SCAN single point (24 atoms, 96 k-points): 24 s on 16 vCPUs (AMD EPYC).", "Our DFT code, r²SCAN single point with band energies, 2 runs (24 atoms, 36 k-points): 26 s (bands at 18 k-points) and 40 s (bands at 38 k-points) on 16 vCPUs (AMD EPYC).", "Our DFT code, HSE06 single point with band energies (24 atoms, 36 k-points, bands at 4 k-points): 9.7 min on 32 vCPUs (AMD EPYC).", "Our DFT code, r²SCAN single point with band energies (24 atoms, 45 k-points, bands at 4 k-points): 46 s on 4 vCPUs (AMD EPYC).", "Our DFT code, r²SCAN DFPT Γ-point phonons, permittivity and Born charges with their ground state (24 atoms, 45 k-points, further k-points of its own for the field's response): 3.2 min on 16 vCPUs (AMD EPYC).", "pydefect, finite-size charge corrections, 57 runs: 2 to 6 s each on 4 vCPUs (AMD EPYC), summing to 2.4 min.", "Its runs, timed or not, include those on the perfect crystal, and the semilocal search for the defect's structures."]}}